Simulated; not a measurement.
{"formula": "Bi2NiInO6", "space_group": "Pc", "property": "orbital make-up of the electronic states", "method": {"name": "r²SCAN+U (U = 2.4 eV on Ni), with Löwdin's projections of the states", "program": "our DFT code", "known_error": "In our tests on eleven compounds of Cr to Ni, VASP's U, which acts on other orbitals than our DFT code's, gave the d states 1 to 9 points more of the valence edge, in one made the lowest empty state another band's, and moved the d states' centre up by up to 0.4 eV and the anion's p down by up to 0.6 in the five where those were compared, while another choice of orbitals often changes a share by 10 to 60% of itself."}, "notes": ["Our DFT code projects the states on free atoms' orbitals, made orthogonal by Löwdin's method, and our own script averages over energy, so counts and shares are approximate.", "A shell's centre is the mean energy of the middle 80% of its filled states, over all its element's atoms, and its marks are the means around their 10% and 90% points. Its count includes its share of the bonds, so a formally empty shell has one too.", "What a shell has below the lowest energy that is counted, as in the 2s bands of N, O and F, is left out, so its count can be short.", "Energies are from the valence-band top, and states are counted down to −12 eV, or −17 for Bi 6s and In 5s. A shell may have gaps between its marks, so its centre is a mean and needn't be a level. Weight in a distant band can pull a mark far out, and the centre too.", "The U lowers the filled states of the shell that it acts on and raises the empty ones, so these figures depend on its size.", "The shares of the highest filled and the lowest empty state are means over any states that are degenerate with them. Those within 0.3 eV can differ, since a flatter band nearby can outweigh that state.", "The rest of the states lies in shells that aren't named, such as most elements' outer s, or in no orbital, as between the atoms. Most metals' empty p shells aren't projected on, so their neighbours' counts and shares take in part of that weight.", "These states are calculated without spin–orbit coupling, which would split Bi 6p and In 5p.", "The remaining notes are on the crystal's structure and ground state.", "In our tests on oxides of divalent Mn or Ni, the gap in r²SCAN with a U was mostly too narrow, by up to 1.8 eV.", "r²SCAN+U can choose the wrong magnetic order, or give one to a crystal that really has none."], "caution": "The crystal's structure or ground state is in some doubt; see the notes after the results.", "structure": {"cell": {"a": 5.467, "b": 5.913, "c": 9.606, "beta": 124.46}, "sites": [["Bi", "2a", 0, 0.1953, 0], ["Bi", "2a", 0.4476, 0.2959, 0.4679], ["Ni", "2a", 0.714, 0.2549, 0.2253], ["In", "2a", 0.2167, 0.2475, 0.729], ["O", "2a", 0.0796, 0.0822, 0.2632], ["O", "2a", 0.3399, 0.4296, 0.1813], ["O", "2a", 0.4381, 0.0315, 0.6442], ["O", "2a", 0.6042, 0.3005, 0.9833], ["O", "2a", 0.8325, 0.1877, 0.4674], ["O", "2a", 0.9456, 0.4255, 0.7933]], "relaxed_in": "r²SCAN+U (U = 2.4 eV on Ni)", "starting_structure": "a calculated one from the Alexandria database"}, "values": {"filled_shells": {"Bi 6s": {"electrons_per_atom": 1.7, "centre_eV": -8.54, "lower_mark_eV": -10.2, "upper_mark_eV": -0.8}, "Bi 6p": {"electrons_per_atom": 1.3, "centre_eV": -4.08, "lower_mark_eV": -5.6, "upper_mark_eV": -1.8}, "Ni 3d": {"electrons_per_atom": 8.2, "centre_eV": -3.06, "lower_mark_eV": -5.4, "upper_mark_eV": -1.3}, "In 5s": {"electrons_per_atom": 0.5, "centre_eV": -5.73, "lower_mark_eV": -6.3, "upper_mark_eV": -3.2}, "In 5p": {"electrons_per_atom": 0.7, "centre_eV": -4.14, "lower_mark_eV": -7.6, "upper_mark_eV": -2.0}, "O 2p": {"electrons_per_atom": 5.0, "centre_eV": -2.94, "lower_mark_eV": -5.7, "upper_mark_eV": -0.9}}, "shares_within_0.3_eV_of_the_valence_band_top_percent": {"O 2p": 70, "Bi 6s": 19, "Ni 3d": 5, "Bi 6p": 3, "the rest": 2}, "shares_within_0.3_eV_of_the_conduction_band_bottom_percent": {"O 2p": 69, "Bi 6s": 20, "Ni 3d": 4, "Bi 6p": 3, "In 5p": 1, "the rest": 3}, "shares_of_the_highest_filled_state_percent": {"O 2p": 72, "Bi 6s": 19, "Ni 3d": 4, "Bi 6p": 2, "the rest": 2}, "shares_of_the_lowest_empty_state_percent": {"O 2p": 68, "Bi 6s": 19, "Ni 3d": 4, "Bi 6p": 4, "In 5p": 1, "the rest": 4}}, "ground_state": {"method": "r²SCAN+U", "program": "our DFT code", "energy_above_hull_meV_per_atom": 81, "magnetic_order": "antiferromagnetic"}, "notes_on_the_results": {"notes": ["The remaining notes are on the crystal's structure and ground state.", "The crystal's relaxation began in space group P2_1/c with 20 atoms in the primitive cell, and didn't keep that symmetry.", "Against the structure on which the magnetic orders were first compared, the lowest one's relaxation shifts atoms by up to 0.18 Å.", "The electrons with a U may settle in several states, and this is the lowest that a search found in this cell."]}, "run_times": {"this_property": ["Our DFT code, r²SCAN+U single point with density of states (40 atoms, 72 k-points, 350-point k-mesh for the density of states, spin-polarised): 16 min on 16 vCPUs (AMD EPYC)."]}}